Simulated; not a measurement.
{"formula": "SrSnGeO5", "space_group": "C2/c", "property": "infrared spectrum", "method": {"name": "r²SCAN, from the harmonic vibrations at Γ and the Born charges", "program": "dft", "known_error": "In our tests of r²SCAN on 200 measured infrared and Raman lines of 41 crystals, half of the frequencies were within 1.6% and nine in ten within 7%, soft ones worst, but no intensity was compared with a measurement."}, "notes": ["By symmetry, the optical modes are 9Ag + 12Bg, seen in Raman spectra alone; and 11Au + 13Bu, seen in infrared spectra alone.", "Only a few kinds of bond are examined in naming a mode's motion, so it may also stretch others.", "The lines are at their harmonic, transverse frequencies. Stability away from Γ wasn't calculated. Intensities are areas, averaged over directions and for a mole of the formula as it's written. A relative one has the largest as 100, and is null where symmetry forbids the line. Brackets give the direction of the field that is absorbed. Only the main shares of the kinetic energy are given.", "The values leave out spin–orbit coupling.", "The remaining notes are on the crystal's structure and ground state.", "The gap in r²SCAN is typically 20 to 30% too narrow, by our tests."], "caution": "Some of these results are doubtful; see the notes after them.", "structure": {"cell": {"a": 6.917, "b": 9.322, "c": 7.32, "beta": 113.36}, "sites": [["Sr", "4e", 0, 0.3351, 0.25], ["Sn", "4a", 0, 0, 0], ["Ge", "4e", 0, 0.6856, 0.25], ["O", "4e", 0, 0.0766, 0.25], ["O", "8f", 0.1045, 0.2074, 0.6125], ["O", "8f", 0.1844, 0.4318, 0.9203]], "relaxed_in": "r²SCAN", "starting_structure": "a calculated one from the Alexandria database"}, "values": {"infrared_active_lines": 24, "strongest_line_cm-1": 726, "its_intensity_km_per_mol": 825, "total_intensity_km_per_mol": 5108, "highest_polar_longitudinal_frequency_cm-1": 841, "lines": [{"frequency_cm-1": 55, "symmetry": "Bg", "relative_intensity": null, "raman_active": true, "kinetic_energy": "Sr 88%"}, {"frequency_cm-1": 66, "symmetry": "Bu (⊥ b)", "relative_intensity": 7, "raman_active": false, "kinetic_energy": "Sr 67%, Sn 23%"}, {"frequency_cm-1": 94, "symmetry": "Bg", "relative_intensity": null, "raman_active": true, "kinetic_energy": "O 66%, Ge 30%"}, {"frequency_cm-1": 133, "symmetry": "Ag", "relative_intensity": null, "raman_active": true, "kinetic_energy": "Sr 52%, Ge 24%, O 24%"}, {"frequency_cm-1": 136, "symmetry": "Au (∥ b)", "relative_intensity": 0, "raman_active": false, "kinetic_energy": "Sn 64%, O 17%"}, {"frequency_cm-1": 137, "symmetry": "Bu (⊥ b)", "relative_intensity": 1, "raman_active": false, "kinetic_energy": "Sn 47%, Sr 30%"}, {"frequency_cm-1": 148, "symmetry": "Bg", "relative_intensity": null, "raman_active": true, "kinetic_energy": "Sr 69%, Ge 18%"}, {"frequency_cm-1": 163, "symmetry": "Bu (⊥ b)", "relative_intensity": 7, "raman_active": false, "kinetic_energy": "Sn 33%, Sr 32%, O 24%"}, {"frequency_cm-1": 196, "symmetry": "Bu (⊥ b)", "relative_intensity": 21, "raman_active": false, "kinetic_energy": "Sn 38%, O 33%, Ge 26%"}, {"frequency_cm-1": 198, "symmetry": "Au (∥ b)", "relative_intensity": 0, "raman_active": false, "kinetic_energy": "Sr 46%, Sn 34%, O 16%"}, {"frequency_cm-1": 199, "symmetry": "Bg", "relative_intensity": null, "raman_active": true, "kinetic_energy": "O 72%, Sr 19%"}, {"frequency_cm-1": 213, "symmetry": "Ag", "relative_intensity": null, "raman_active": true, "kinetic_energy": "Sr 44%, Ge 32%, O 25%"}, {"frequency_cm-1": 215, "symmetry": "Bg", "relative_intensity": null, "raman_active": true, "kinetic_energy": "Ge 50%, O 34%, Sr 16%"}, {"frequency_cm-1": 217, "symmetry": "Bu (⊥ b)", "relative_intensity": 0, "raman_active": false, "kinetic_energy": "O 49%, Ge 34%"}, {"frequency_cm-1": 240, "symmetry": "Au (∥ b)", "relative_intensity": 15, "raman_active": false, "kinetic_energy": "O 71%, Sn 29%"}, {"frequency_cm-1": 240, "symmetry": "Bu (⊥ b)", "relative_intensity": 40, "raman_active": false, "kinetic_energy": "O 65%, Sn 32%"}, {"frequency_cm-1": 250, "symmetry": "Bg", "relative_intensity": null, "raman_active": true, "kinetic_energy": "O 69%, Ge 31%"}, {"frequency_cm-1": 255, "symmetry": "Bu (⊥ b)", "relative_intensity": 13, "raman_active": false, "kinetic_energy": "O 59%, Sn 31%"}, {"frequency_cm-1": 262, "symmetry": "Au (∥ b)", "relative_intensity": 24, "raman_active": false, "kinetic_energy": "Sn 43%, O 28%, Ge 26%"}, {"frequency_cm-1": 266, "symmetry": "Ag", "relative_intensity": null, "raman_active": true, "kinetic_energy": "O 87%"}, {"frequency_cm-1": 272, "symmetry": "Au (∥ b)", "relative_intensity": 18, "raman_active": false, "kinetic_energy": "Sn 49%, O 32%"}, {"frequency_cm-1": 296, "symmetry": "Bu (⊥ b)", "relative_intensity": 34, "raman_active": false, "kinetic_energy": "O 89%"}, {"frequency_cm-1": 317, "symmetry": "Bg", "relative_intensity": null, "raman_active": true, "kinetic_energy": "O 98%"}, {"frequency_cm-1": 318, "symmetry": "Ag", "relative_intensity": null, "raman_active": true, "kinetic_energy": "O 100%"}, {"frequency_cm-1": 368, "symmetry": "Au (∥ b)", "relative_intensity": 24, "raman_active": false, "kinetic_energy": "O 88%"}, {"frequency_cm-1": 376, "symmetry": "Bu (⊥ b)", "relative_intensity": 27, "raman_active": false, "kinetic_energy": "O 76%, Ge 17%"}, {"frequency_cm-1": 394, "symmetry": "Ag", "relative_intensity": null, "raman_active": true, "kinetic_energy": "O 91%"}, {"frequency_cm-1": 401, "symmetry": "Au (∥ b)", "relative_intensity": 6, "raman_active": false, "kinetic_energy": "O 73%"}, {"frequency_cm-1": 416, "symmetry": "Bg", "relative_intensity": null, "raman_active": true, "kinetic_energy": "O 80%, Ge 19%"}, {"frequency_cm-1": 422, "symmetry": "Ag", "relative_intensity": null, "raman_active": true, "kinetic_energy": "O 94%"}, {"frequency_cm-1": 426, "symmetry": "Au (∥ b)", "relative_intensity": 33, "raman_active": false, "kinetic_energy": "O 83%, Sn 17%"}, {"frequency_cm-1": 445, "symmetry": "Bu (⊥ b)", "relative_intensity": 36, "raman_active": false, "kinetic_energy": "O 74%, Ge 17%"}, {"frequency_cm-1": 456, "symmetry": "Bg", "relative_intensity": null, "raman_active": true, "kinetic_energy": "O 92%"}, {"frequency_cm-1": 488, "symmetry": "Ag", "relative_intensity": null, "raman_active": true, "kinetic_energy": "O 95%"}, {"frequency_cm-1": 507, "symmetry": "Au (∥ b)", "relative_intensity": 19, "raman_active": false, "kinetic_energy": "O 86%"}, {"frequency_cm-1": 662, "symmetry": "Bg", "relative_intensity": null, "raman_active": true, "kinetic_energy": "O 90%", "motion": "stretches Ge–O"}, {"frequency_cm-1": 683, "symmetry": "Bg", "relative_intensity": null, "raman_active": true, "kinetic_energy": "O 85%", "motion": "stretches Ge–O"}, {"frequency_cm-1": 690, "symmetry": "Bu (⊥ b)", "relative_intensity": 88, "raman_active": false, "kinetic_energy": "O 86%", "motion": "stretches Ge–O"}, {"frequency_cm-1": 706, "symmetry": "Ag", "relative_intensity": null, "raman_active": true, "kinetic_energy": "O 85%", "motion": "stretches Ge–O"}, {"frequency_cm-1": 715, "symmetry": "Au (∥ b)", "relative_intensity": 85, "raman_active": false, "kinetic_energy": "O 84%, Ge 16%", "motion": "stretches Ge–O"}, {"frequency_cm-1": 726, "symmetry": "Bu (⊥ b)", "relative_intensity": 100, "raman_active": false, "kinetic_energy": "O 86%", "motion": "stretches Ge–O"}, {"frequency_cm-1": 786, "symmetry": "Au (∥ b)", "relative_intensity": 0, "raman_active": false, "kinetic_energy": "O 99%", "motion": "stretches Ge–O"}, {"frequency_cm-1": 791, "symmetry": "Bu (⊥ b)", "relative_intensity": 20, "raman_active": false, "kinetic_energy": "O 91%"}, {"frequency_cm-1": 791, "symmetry": "Ag", "relative_intensity": null, "raman_active": true, "kinetic_energy": "O 100%", "motion": "stretches Ge–O"}, {"frequency_cm-1": 835, "symmetry": "Bg", "relative_intensity": null, "raman_active": true, "kinetic_energy": "O 93%"}]}, "ground_state": {"method": "r²SCAN", "program": "dft", "energy_above_hull_meV_per_atom": 0, "magnetic_order": "none"}, "notes_on_the_results": {"notes": ["The second strongest line, at 690 cm⁻¹, is 88% as strong as the strongest, so a small error could make them change places.", "The Born charges, as means over directions and each element's atoms, are 2.51 for Sr, 4.24 for Sn, 3.28 for Ge and −2.01 for O. A line's dipole needn't follow from the mean Born charges, since their principal values run from −2.96 to −1.36 for O."]}, "run_times": {"this_property": ["r²SCAN DFPT Γ-point phonons, permittivity and Born charges with their ground state (16 atoms, 45 k-points, further k-points of its own for the field's response): 36 s on 16 vCPUs (AMD EPYC)."]}}